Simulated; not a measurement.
{"formula": "SrPt2Al3", "space_group": "C2/m", "property": "electric field gradients and quadrupole couplings", "method": {"name": "r²SCAN", "program": "dft", "known_error": "These runs use's own PAW data, which differ from the ground state's."}, "notes": ["The gradients are for atoms at rest. Vzz is the tensor's principal value of largest size. A coupling is the size of eQVzz/h, for the isotope's tabulated quadrupole moment Q (Stone, IAEA, INDC(NDS)-0833, 2021). A site's number counts its element's sites in the structure's order.", "Spin–orbit coupling is left out, which can move the gradients at and beside Pt. In our tests it moved some heavy elements' by next to nothing, and Bi's in Bi₂Se₃ by over half."], "caution": "Some of these results are doubtful; see the notes after them.", "values": {"sites": {"Sr": {"Vzz_1e21_V_per_m2": 4.37, "asymmetry": 0.14, "isotope": "87Sr", "quadrupole_coupling_size_MHz": 32.2, "highest_NQR_line_MHz": 5.36}, "Pt1": {"Vzz_1e21_V_per_m2": 14.1, "asymmetry": 0.47, "Vzz_axis": "at 74° to its shortest bond (to Al)"}, "Pt2": {"Vzz_1e21_V_per_m2": -18.7, "asymmetry": 0.4, "Vzz_axis": "at 63° to its shortest bond (to Al)"}, "Al1": {"Vzz_1e21_V_per_m2": 1.12, "asymmetry": 0.0, "isotope": "27Al", "quadrupole_coupling_size_MHz": 3.97, "highest_NQR_line_MHz": 1.19}, "Al2": {"Vzz_1e21_V_per_m2": -1.09, "asymmetry": 0.44, "isotope": "27Al", "quadrupole_coupling_size_MHz": 3.88, "highest_NQR_line_MHz": 1.12}, "Al3": {"Vzz_1e21_V_per_m2": 5.08, "asymmetry": 0.01, "isotope": "27Al", "quadrupole_coupling_size_MHz": 18.0, "highest_NQR_line_MHz": 5.4}}}, "structure": {"cell": {"a": 14.794, "b": 4.249, "c": 8.272, "beta": 112.18}, "sites": [["Sr", "4i", 0.1501, 0, 0.0793], ["Pt", "4i", 0.166, 0, 0.6244], ["Pt", "4i", 0.4844, 0, 0.8245], ["Al", "4i", 0.0192, 0, 0.3451], ["Al", "4i", 0.3225, 0, 0.5617], ["Al", "4i", 0.3871, 0, 0.288]], "relaxed_in": "r²SCAN", "starting_structure": "a calculated one from the Alexandria database"}, "ground_state": {"method": "r²SCAN", "program": "dft", "energy_above_hull_meV_per_atom": 51, "magnetic_order": "none"}, "notes_on_the_results": {"notes": ["At Pt2, a coarser mesh of k-points changes the gradient by 5%.", "By Löwdin's projections in the DFT code, Pt1's d orbitals hold 9.03 electrons, and dxy + dx²−y² − (dxz + dyz)/2 − dz² is −0.07, with z along the axis of Vzz; Pt2's d orbitals hold 9.07 electrons, and dxy + dx²−y² − (dxz + dyz)/2 − dz² is +0.02, with z along the axis of Vzz. These counts move charge from anions to cations, so they compare only between sites with like neighbours, and to about 0.03 electron. A positive imbalance makes Vzz more positive, but uneven p orbitals, which aren't counted, often outweigh it.", "The gradient at Pt1 and Pt2 is what is left of large parts that cancel.", "At Sr, Al1, Al2 and Al3, a coarser mesh of k-points may change the gradient by up to a quarter, or by 0.04 × 10²¹ V/m² where it is small.", "We haven't compared a gradient at Pt1 and Pt2 with measurement, so the known error doesn't cover it.", "The remaining notes are on the crystal's structure and ground state.", "Another structure of this formula, one from Alexandria in space group C2/m too but with its atoms arranged differently, lies 8 meV per atom below the crystal."]}, "run_times": {"this_property": ["r²SCAN single point with electric field gradients (12 atoms, 864 k-points): 68 s on 4 vCPUs (Intel Xeon).", "r²SCAN single point with electric field gradients on a coarser k-mesh as a check (12 atoms, 432 k-points): 95 s on 4 vCPUs (Intel Xeon).", "r²SCAN single point (12 atoms, 432 k-points): 19 s on 16 vCPUs (Intel Xeon).", "Together these used 16 vCPU-minutes."]}}